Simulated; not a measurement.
{"material": "Ir(111) on Ca-ended CaZrO₃(010) (orthorhombic perovskite structure)", "family": "metal films on oxides and halides", "design": {"metal": "Ir(111)", "substrate": "CaZrO3(010):Ca"}, "interface": "Ir(111) on Ca-ended CaZrO₃(010) (orthorhombic perovskite structure)", "metal_structure": "fcc", "model": "A clean film on a clean face, at 0 K. It is strained to a common cell with at least six of its atoms to a layer, and never to a smaller one or a multiple of that, even where the two lattices match, so it usually meets the face at many different sites. The work of adhesion is the work to part them, or twice the metal's surface energy if that is less. The contact angle follows from it by the Young–Dupré equation.", "method": "r²SCAN+rVV10 with PAW at 450 eV, in the DFT code. The learned potential PET-MAD searched for the face's reconstruction and the film's placing, and DFT relaxed the lowest that it found, with the ceramic's lower half held and the film's outer layers rigid. There is no dipole correction. Each material's crystal and surface energy, and an insulator's band edges, were calculated once beforehand, and aren't among this design's timed runs.", "check_against_measurements": {"summary": "The work of adhesion was compared with published wetting, mostly read at second hand (Harding 1970, Ogino 1973, Li 1992, Gladkikh 2015, and others). Nearly all is of liquid drops, whose works were divided by 0.78, the median ratio of the liquids' measured tensions to the calculated surface energies. On 46 pairs, changes were 0.73 J/m² off, against 0.84 for predicting none, but changes of substrate alone were no better than predicting none, and Fe, Co and Ni on silica came out about 1 J/m² too low. So the least change is supported only for a change of metal. A single contact angle, fitted to all pairs, does better, at 0.60. Pairs that reacted in the laboratory were left out, though some are allowed here, such as Ti on MgO. The angle was not scored, and the height and the barrier are unchecked. Three pairs that were found later, on Y₂O₃ and BaTiO₃, were missed by 0.4 to 0.6 J/m², and leave those figures nearly as they are. Only 16 of the listed crystals were compared, so the rest are unchecked, as are films of Sb, Bi and compounds.", "properties": {"work of adhesion": {"bar": "missed, with an error in a change of 0.73 J/m² where at most 0.45 was allowed, and 73% of signs right where 80% were needed", "least_change_taken_as_resolved": "0.8 J/m²"}}, "failed": {"a work of adhesion's change between two substrates": "an error in a change of 0.68 J/m², against a bar of 0.45 and 0.60 for predicting no change"}}, "warnings": ["This face's ending names its highest atoms, or an ionic crystal's highest cation, which needn't make up its whole outer plane."], "work_of_adhesion_J_per_m2": 1.34, "work_to_part_J_per_m2": 1.34, "work_to_part_before_sides_relax_J_per_m2": 1.84, "work_to_part_by_PET_MAD_J_per_m2": 1.03, "contact_angle_degrees": 123, "metal_surface_energy_J_per_m2": 2.91, "ceramic_surface_energy_mean_of_both_faces_J_per_m2": 1.48, "first_layer_above_highest_ceramic_atom_angstrom": 2.28, "first_layer_to_nearest_ceramic_atom": {"Ir–Ca": {"least_angstrom": 2.76, "mean_angstrom": 3.05}, "Ir–O": {"least_angstrom": 2.14, "mean_angstrom": 2.92}, "Ir–Zr": {"least_angstrom": 4.09, "mean_angstrom": 4.59}}, "in_the_top_angstrom_of_a_cell_of_the_bare_face": "2 O and 2 Ca", "area_angstrom2": 64.1, "film_principal_strains": [0.0686, -0.0584], "angle_as_laid_between_film_shortest_in_plane_bond_and_face_shortest_repeat_degrees": 0.0, "k_mesh": [5, 2, 1], "electron_barrier_with_HSE06_edges_eV": 2.23, "ceramic_HSE06_gap_on_its_mesh_eV": 5.66, "barrier_range_over_the_middle_atoms_eV": 0.32, "barrier_definition": "The bulk's HSE06 conduction edge, lined up on the electrostatic potential at the slab's middle atoms, less the slab's r²SCAN+rVV10 Fermi level. The range is the span of those atoms' line-ups. That span is between single sites of a thin, relaxed slab, and isn't the mean's error. In 173 test designs the innermost atoms alone moved the mean by at most about 0.25 eV.", "bulk_HSE06_and_r2SCAN_edges_seconds_on_16_CPUs": 69, "crystals": ["CaZrO₃ is indexed in Pnma, with a = 5.755 Å, b = 7.991 Å, c = 5.565 Å, as DFT relaxed it. It started from the Crystallography Open Database's entry 1532747, which PET-MAD relaxed first."], "structure_relaxed_by_PET_MAD": {"cell_angstrom": [[5.565, 0.0, 0.0], [0.0, 11.511, 0.0], [0.0, 0.0, 34.723]], "elements": ["Ca", "Ca", "Ca", "Ca", "O", "O", "O", "O", "O", "O", "O", "O", "Zr", "Zr", "Zr", "Zr", "O", "O", "O", "O", "Ca", "Ca", "Ca", "Ca", "O", "O", "O", "O", "O", "O", "O", "O", "Zr", "Zr", "Zr", "Zr", "O", "O", "O", "O", "Ca", "Ca", "Ca", "Ca", "O", "O", "O", "O", "O", "O", "O", "O", "Zr", "Zr", "Zr", "Zr", "O", "O", "O", "O", "Ca", "Ca", "Ca", "Ca", "O", "O", "O", "O", "O", "O", "O", "O", "Zr", "Zr", "Zr", "Zr", "O", "O", "O", "O", "Ir", "Ir", "Ir", "Ir", "Ir", "Ir", "Ir", "Ir", "Ir", "Ir", "Ir", "Ir", "Ir", "Ir", "Ir", "Ir", "Ir", "Ir", "Ir", "Ir", "Ir", "Ir", "Ir", "Ir", "Ir", "Ir", "Ir", "Ir", "Ir", "Ir", "Ir", "Ir", "Ir", "Ir", "Ir", "Ir", "Ir", "Ir", "Ir", "Ir"], "positions_angstrom": [[2.788, 11.129, 19.802], [2.824, 5.478, 19.86], [5.543, 8.332, 19.886], [5.526, 2.582, 19.75], [3.41, 8.937, 19.779], [3.265, 3.046, 19.964], [4.956, 6.098, 19.778], [5.049, 0.233, 19.974], [1.74, 6.875, 18.331], [1.692, 1.128, 18.361], [1.077, 9.767, 18.368], [1.091, 4.018, 18.351], [2.804, 8.612, 17.92], [2.752, 2.866, 17.905], [0.013, 11.474, 17.906], [0.004, 5.784, 17.928], [3.86, 10.414, 17.425], [3.879, 4.576, 17.479], [4.468, 7.482, 17.331], [4.51, 1.759, 17.559], [2.863, 6.054, 15.918], [2.843, 0.277, 15.866], [5.498, 8.921, 15.854], [5.482, 3.183, 15.923], [2.169, 8.395, 15.85], [2.189, 2.612, 15.904], [0.588, 11.274, 15.901], [0.616, 5.483, 15.853], [4.474, 7.481, 14.307], [4.466, 1.724, 14.361], [3.882, 10.36, 14.324], [3.874, 4.597, 14.349], [-0.003, -0.0, 13.881], [0.01, 5.751, 13.893], [2.776, 8.619, 13.884], [2.782, 2.882, 13.886], [1.095, 9.793, 13.42], [1.103, 4.016, 13.406], [1.68, 6.906, 13.398], [1.689, 1.146, 13.431], [2.706, 11.21, 11.866], [2.706, 5.455, 11.866], [0.076, 8.333, 11.866], [0.076, 2.578, 11.866], [3.387, 8.875, 11.866], [3.387, 3.12, 11.866], [4.96, 5.998, 11.866], [4.96, 0.242, 11.866], [1.654, 6.937, 10.366], [1.654, 1.182, 10.366], [1.128, 9.814, 10.365], [1.128, 4.059, 10.365], [2.785, 8.618, 9.888], [2.785, 2.863, 9.888], [5.562, 11.496, 9.888], [5.562, 5.741, 9.888], [3.899, 10.339, 9.385], [3.899, 4.584, 9.385], [4.448, 7.461, 9.384], [4.448, 1.706, 9.384], [2.939, 6.009, 7.749], [2.939, 0.254, 7.749], [5.408, 8.887, 7.749], [5.408, 3.131, 7.749], [2.148, 8.412, 7.872], [2.148, 2.656, 7.872], [0.634, 11.289, 7.872], [0.634, 5.534, 7.872], [4.364, 7.33, 6.319], [4.364, 1.574, 6.319], [3.983, 10.207, 6.319], [3.983, 4.452, 6.319], [0.129, 0.012, 5.963], [0.129, 5.768, 5.963], [2.654, 8.645, 5.963], [2.654, 2.89, 5.963], [1.073, 9.754, 5.5], [1.073, 3.999, 5.5], [1.71, 6.876, 5.5], [1.71, 1.121, 5.5], [9.441, 9.535, 22.646], [6.717, 9.487, 22.644], [5.301, 11.588, 21.972], [7.997, 11.842, 22.635], [5.858, 13.972, 22.669], [4.345, 16.249, 22.723], [8.449, 14.26, 21.932], [7.022, 16.372, 22.651], [5.523, 7.075, 22.694], [8.275, 7.196, 22.669], [9.649, 7.909, 24.836], [6.846, 7.923, 24.836], [5.208, 10.236, 24.791], [7.996, 10.223, 24.853], [6.311, 12.521, 24.861], [4.749, 14.769, 24.879], [9.131, 12.503, 24.884], [7.637, 14.696, 24.621], [5.699, 17.132, 24.906], [8.459, 17.13, 24.846], [4.323, 6.366, 27.009], [7.105, 6.366, 27.009], [5.436, 8.668, 27.009], [8.218, 8.668, 27.009], [6.549, 10.97, 27.009], [4.879, 13.272, 27.009], [9.331, 10.97, 27.009], [7.662, 13.272, 27.009], [5.992, 15.575, 27.009], [8.775, 15.575, 27.009], [9.516, 9.436, 29.223], [6.734, 9.436, 29.223], [5.065, 11.738, 29.223], [7.847, 11.738, 29.223], [6.178, 14.04, 29.223], [4.508, 16.342, 29.223], [8.96, 14.04, 29.223], [7.291, 16.342, 29.223], [5.621, 7.134, 29.223], [8.404, 7.134, 29.223]]}, "structure_relaxed_by_DFT": {"cell_angstrom": [[5.565, 0.0, 0.0], [0.0, 11.511, 0.0], [0.0, 0.0, 34.723]], "elements": ["Ca", "Ca", "Ca", "Ca", "O", "O", "O", "O", "O", "O", "O", "O", "Zr", "Zr", "Zr", "Zr", "O", "O", "O", "O", "Ca", "Ca", "Ca", "Ca", "O", "O", "O", "O", "O", "O", "O", "O", "Zr", "Zr", "Zr", "Zr", "O", "O", "O", "O", "Ca", "Ca", "Ca", "Ca", "O", "O", "O", "O", "O", "O", "O", "O", "Zr", "Zr", "Zr", "Zr", "O", "O", "O", "O", "Ca", "Ca", "Ca", "Ca", "O", "O", "O", "O", "O", "O", "O", "O", "Zr", "Zr", "Zr", "Zr", "O", "O", "O", "O", "Ir", "Ir", "Ir", "Ir", "Ir", "Ir", "Ir", "Ir", "Ir", "Ir", "Ir", "Ir", "Ir", "Ir", "Ir", "Ir", "Ir", "Ir", "Ir", "Ir", "Ir", "Ir", "Ir", "Ir", "Ir", "Ir", "Ir", "Ir", "Ir", "Ir", "Ir", "Ir", "Ir", "Ir", "Ir", "Ir", "Ir", "Ir", "Ir", "Ir"], "positions_angstrom": [[2.813, 11.274, 19.593], [2.846, 5.407, 19.728], [5.545, 8.47, 19.629], [5.517, 2.485, 19.624], [3.353, 9.01, 19.859], [3.216, 2.781, 19.876], [5.039, 6.24, 19.907], [5.048, 0.11, 19.838], [1.779, 6.888, 18.302], [1.638, 1.157, 18.192], [1.112, 9.789, 18.186], [1.099, 4.058, 18.367], [2.817, 8.634, 17.897], [2.751, 2.866, 17.873], [-0.013, 11.483, 17.822], [0.034, 5.802, 17.952], [3.832, 10.416, 17.385], [3.868, 4.653, 17.596], [4.551, 7.563, 17.434], [4.482, 1.77, 17.44], [2.851, 6.049, 15.912], [2.819, 0.311, 15.818], [5.546, 8.924, 15.827], [5.492, 3.197, 15.853], [2.227, 8.368, 15.871], [2.184, 2.675, 15.866], [0.582, 11.264, 15.834], [0.573, 5.534, 15.907], [4.49, 7.494, 14.314], [4.466, 1.734, 14.333], [3.858, 10.375, 14.302], [3.882, 4.605, 14.366], [-0.013, -0.003, 13.854], [0.003, 5.763, 13.882], [2.791, 8.626, 13.872], [2.785, 2.886, 13.864], [1.082, 9.761, 13.436], [1.086, 4.02, 13.43], [1.698, 6.886, 13.428], [1.694, 1.143, 13.432], [2.706, 11.21, 11.866], [2.706, 5.455, 11.866], [0.076, 8.333, 11.866], [0.076, 2.578, 11.866], [3.387, 8.875, 11.866], [3.387, 3.12, 11.866], [4.96, 5.998, 11.866], [4.96, 0.242, 11.866], [1.654, 6.937, 10.366], [1.654, 1.182, 10.366], [1.128, 9.814, 10.365], [1.128, 4.059, 10.365], [2.785, 8.618, 9.888], [2.785, 2.863, 9.888], [5.562, 11.496, 9.888], [5.562, 5.741, 9.888], [3.899, 10.339, 9.385], [3.899, 4.584, 9.385], [4.448, 7.461, 9.384], [4.448, 1.706, 9.384], [2.939, 6.009, 7.749], [2.939, 0.254, 7.749], [5.408, 8.887, 7.749], [5.408, 3.131, 7.749], [2.148, 8.412, 7.872], [2.148, 2.656, 7.872], [0.634, 11.289, 7.872], [0.634, 5.534, 7.872], [4.364, 7.33, 6.319], [4.364, 1.574, 6.319], [3.983, 10.207, 6.319], [3.983, 4.452, 6.319], [0.129, 0.012, 5.963], [0.129, 5.768, 5.963], [2.654, 8.645, 5.963], [2.654, 2.89, 5.963], [1.073, 9.754, 5.5], [1.073, 3.999, 5.5], [1.71, 6.876, 5.5], [1.71, 1.121, 5.5], [9.123, 9.149, 22.065], [6.402, 9.132, 22.282], [4.944, 11.374, 21.973], [7.592, 11.414, 22.287], [5.65, 13.793, 22.37], [4.123, 15.983, 22.356], [8.377, 13.846, 21.925], [6.875, 16.022, 22.272], [5.243, 6.742, 22.088], [7.931, 6.87, 22.289], [9.399, 7.595, 24.365], [6.543, 7.612, 24.424], [4.881, 9.924, 24.316], [7.746, 9.882, 24.418], [6.051, 12.18, 24.422], [4.386, 14.499, 24.508], [8.868, 12.197, 24.402], [7.271, 14.426, 24.379], [5.463, 16.816, 24.454], [8.232, 16.822, 24.436], [4.072, 6.039, 26.584], [6.854, 6.039, 26.584], [5.184, 8.341, 26.584], [7.967, 8.341, 26.584], [6.298, 10.643, 26.584], [4.628, 12.945, 26.584], [9.08, 10.643, 26.584], [7.41, 12.945, 26.584], [5.741, 15.248, 26.584], [8.523, 15.248, 26.584], [9.265, 9.109, 28.798], [6.483, 9.109, 28.798], [4.814, 11.411, 28.798], [7.596, 11.411, 28.798], [5.926, 13.713, 28.798], [4.257, 16.015, 28.798], [8.709, 13.713, 28.798], [7.039, 16.015, 28.798], [5.37, 6.806, 28.798], [8.152, 6.806, 28.798]]}, "run_times": ["search of a film's placings with PET-MAD (120 atoms): 75 s on 16 vCPUs (AMD EPYC).", "r²SCAN+rVV10 relaxation of a slab, 5 runs (40 to 120 atoms): 38 to 1,001 s each on 16 vCPUs (AMD EPYC, Intel Xeon).", "r²SCAN+rVV10 levels of a slab (120 atoms): 141 s on 16 vCPUs (AMD EPYC)."]}